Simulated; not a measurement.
{"formula": "InF2", "space_group": "C2/c", "property": "band gap", "method": {"name": "HSE06, without phonons or spin–orbit coupling, but for the values that name the coupling", "program": "dft", "known_error": "In our tests on 31 oxides and halides of Zn, Cd, Ga, In, Ge, Sn or Sb, HSE06's gap was nearly always narrower than the measured one, by 0.55 eV on average."}, "notes": ["Coordinates of k are in the reciprocal axes of the conventional cell."], "values": {"band_gap_eV": 1.92, "gap_type": "direct", "valence_top_at": "zone-boundary point k = (1, 0, 0)", "conduction_bottom_at": "zone-boundary point k = (1, 0, 0)", "least_direct_gap_eV": 1.92, "band_gap_with_spin_orbit_eV": 1.92}, "structure": {"cell": {"a": 13.382, "b": 5.287, "c": 5.829, "beta": 106.36}, "sites": [["In", "4c", 0.25, 0.25, 0], ["In", "4e", 0, 0.2457, 0.25], ["F", "8f", 0.1045, 0.405, 0.9522], ["F", "8f", 0.2037, 0.0633, 0.6682]], "relaxed_in": "r²SCAN", "starting_structure": "a calculated one from the Alexandria database"}, "ground_state": {"method": "r²SCAN", "program": "dft", "energy_above_hull_meV_per_atom": 0, "band_gap_eV": 1.37, "magnetic_order": "none"}, "notes_on_the_results": {"notes": ["Spin–orbit coupling doesn't change the gap in r²SCAN on this structure, and so is taken not to change HSE06's."]}, "run_times": {"this_property": ["HSE06 single point with band energies (12 atoms, 75 k-points, bands at 2 k-points): 22 s on 16 vCPUs (AMD EPYC).", "r²SCAN+SOC single point with band energies (12 atoms, 48 k-points, with a search for the band edges over many further k-points): 12 s on 16 vCPUs (AMD EPYC).", "Together these used 9.1 vCPU-minutes.", "Of these, the runs added for a study of the band edges with spin–orbit coupling (methods run: r²SCAN+SOC) used 3.2 vCPU-minutes.", "A calculation may also rest on runs that weren't added for it."]}}